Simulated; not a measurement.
{"formula": "C7H7BrOS", "space_group": "P2_12_12_1", "property": "spin–orbit splittings at the band edges", "method": {"name": "r²SCAN with spin–orbit coupling", "program": "dft", "known_error": "In our tests on 11 semiconductors with no atom heavier than tellurium, r²SCAN's split-off energies were typically 5% under the measured ones (in Carrier and Wei, arXiv:cond-mat/0403409), while its gaps are usually too narrow, and its spin splittings have had only one test against measurement (Sakano et al., arXiv:1205.3005)."}, "notes": ["The bands, and so the gap, were made self-consistent with spin–orbit coupling, with no atom moved.", "Coordinates of k are in the reciprocal axes of the conventional cell.", "The remaining notes are on the crystal's structure and ground state.", "In a crystal of molecules, the gap in r²SCAN+rVV10 was typically 35 to 45% narrower than by G₀W₀ in our tests."], "values": {"r²SCAN_gap_without_the_coupling_eV": 3.68, "r²SCAN_gap_with_the_coupling_eV": 3.68, "valence_top_at": "near k = (0.42, 0, 0.42)", "conduction_bottom_at": "near k = (0.12, 0, 0)", "valence_spin_splitting_meV": 4, "conduction_spin_splitting_meV": 0}, "structure": {"cell": {"a": 8.505, "b": 9.396, "c": 9.982}, "sites": [["C", "4a", 0.0238, 0.1309, 0.4928], ["C", "4a", 0.0403, 0.1437, 0.3552], ["C", "4a", 0.0687, 0.2437, 0.5745], ["C", "4a", 0.1023, 0.2684, 0.3023], ["C", "4a", 0.1275, 0.3693, 0.5214], ["C", "4a", 0.1465, 0.3819, 0.3831], ["C", "4a", 0.1897, 0.0931, 0.7785], ["H", "4a", 0.0235, 0.5337, 0.9644], ["H", "4a", 0.0052, 0.0576, 0.2898], ["H", "4a", 0.161, 0.4558, 0.5874], ["H", "4a", 0.1551, -0.0018, 0.723], ["H", "4a", 0.198, 0.4776, 0.3411], ["H", "4a", 0.192, 0.0708, 0.8857], ["H", "4a", 0.1976, 0.8652, 0.2444], ["O", "4a", 0.1054, 0.3628, 0.8127], ["S", "4a", 0.0425, 0.2281, 0.7519], ["Br", "4a", 0.1222, 0.2834, 0.1129]], "relaxed_in": "r²SCAN+rVV10", "starting_structure": "a measured one from the Crystallography Open Database"}, "ground_state": {"method": "r²SCAN+rVV10", "program": "dft", "energy_above_hull_meV_per_atom": 234, "magnetic_order": "none"}, "notes_on_the_results": {"notes": ["Without the coupling, neither edge is a threefold level that lies clear of the other bands, so no split-off energy is given.", "Spins at the valence edge: the band's two branches lie 3.8 meV apart. The edge lies 0.081 Å⁻¹ from the zone-boundary point k = (0.5, 0, 0.5), where time reversal makes them meet, and 1.1 meV higher than the band there. At that point the level is fourfold, or nearly, so no one linear coefficient describes it.", "Spins at the conduction edge: the band's two branches lie within 1 meV of each other. The edge lies 0.092 Å⁻¹ from Γ, where time reversal makes them meet, and 4.5 meV lower than the band there. That is more than the splitting, so the edge has been moved by something else, and no linear coefficient describes it.", "The remaining notes are on the crystal's structure and ground state.", "Its volume ends 7% smaller than in the measured structure from which it began. The calculation leaves out thermal and zero-point expansion."]}, "run_times": {"this_property": ["r²SCAN single point, 2 runs (68 atoms): 20 s (54 k-points) and 27 s (3×3×3 k-mesh) on 16 vCPUs (Intel Xeon).", "r²SCAN single point with band energies, 3 runs (68 atoms, 3×3×3 k-mesh): from 20 s (bands at 25 k-points) to 78 s (bands at 48 k-points) on 16 vCPUs, summing to 2.0 min.", "r²SCAN+SOC single point with band energies (68 atoms, 3×3×3 k-mesh, with a search for the band edges over many further k-points): 3.5 min on 16 vCPUs (AMD EPYC).", "Together these used 1.7 vCPU-hours."]}}